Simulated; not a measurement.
{"series": "β-Hydride elimination from vinyl in MMe2(vinyl), in the gas", "what_changes": "the central atom, M", "about": "These values are gathered from the members' own records, and the series may have further members that aren't given here. A pair of members is compared in the methods that have both. The methods disagree on it if two put it in opposite orders, each by more than any stated margin, and it's otherwise too close to tell if one is within that margin. Signs are counted likewise. A percentage is null where the mean size is within the margin. Agreement between methods doesn't show that they're right.", "quantities": [{"quantity": "the reaction's enthalpy at 298 K, in kJ/mol", "methods_and_checks": ["Single points, in Gaussian bases, on PBE0-D3(BJ) structures, with shared vibrational and spin–orbit terms. CCSD(T) is in a triple-zeta basis, with MP2's correction to quadruple zeta. A member may never have been made. The check that follows covers only the members that are marked as within it. On 16 measured enthalpies of reductive elimination (of H2, CH4, SiH4 or a halogen, mostly from groups 13 and 14), ωB97M-V is off by a mean of 11 kJ/mol (3.7%), and passes the marks that were set beforehand."], "members": [{"member": "BMe2(vinyl)", "ωB97M-V": 198.4, "PBE0-D3(BJ)": 219.8, "r²SCAN-D4": 210.6, "ωB97M(2)": 195.1, "CCSD(T)": 192.7}, {"member": "AlMe2(vinyl)", "ωB97M-V": 184.5, "PBE0-D3(BJ)": 203.5, "r²SCAN-D4": 196.0, "ωB97M(2)": 179.5, "CCSD(T)": 178.2}, {"member": "GaMe2(vinyl)", "ωB97M-V": 171.1, "PBE0-D3(BJ)": 190.5, "r²SCAN-D4": 181.5, "ωB97M(2)": 168.9, "CCSD(T)": 168.9}, {"member": "InMe2(vinyl)", "ωB97M-V": 157.4, "PBE0-D3(BJ)": 176.1, "r²SCAN-D4": 166.9, "ωB97M(2)": 155.7, "CCSD(T)": 155.7}], "agreement": {"margin": 4.0, "all methods": {"on_each_member's_sign": {"agree": 4, "disagree": 0}, "on_each_pair's_order": {"agree": 6, "disagree": 0}}, "PBE0-D3(BJ) against ωB97M-V": {"on_each_member's_sign": {"agree": 4, "disagree": 0}, "on_each_pair's_order": {"agree": 6, "disagree": 0}, "mean_difference": 19.6, "mean_absolute_difference_as_percent_of_the_mean_size": 11.0, "mean_absolute_difference_in_changes_between_members_as_percent_of_their_mean_size": 6.2}, "r²SCAN-D4 against ωB97M-V": {"on_each_member's_sign": {"agree": 4, "disagree": 0}, "on_each_pair's_order": {"agree": 6, "disagree": 0}, "mean_difference": 10.9, "mean_absolute_difference_as_percent_of_the_mean_size": 6.1, "mean_absolute_difference_in_changes_between_members_as_percent_of_their_mean_size": 6.7}, "ωB97M(2) against ωB97M-V": {"on_each_member's_sign": {"agree": 4, "disagree": 0}, "on_each_pair's_order": {"agree": 6, "disagree": 0}, "mean_difference": -3.05, "mean_absolute_difference_as_percent_of_the_mean_size": 1.7, "mean_absolute_difference_in_changes_between_members_as_percent_of_their_mean_size": 8.1}, "CCSD(T) against ωB97M-V": {"on_each_member's_sign": {"agree": 4, "disagree": 0}, "on_each_pair's_order": {"agree": 6, "disagree": 0}, "mean_difference": -3.98, "mean_absolute_difference_as_percent_of_the_mean_size": 2.2, "mean_absolute_difference_in_changes_between_members_as_percent_of_their_mean_size": 12.7}}}, {"quantity": "the saddle point's enthalpy over the separate reactants at 298 K, in kJ/mol", "methods_and_checks": ["Single points, in Gaussian bases, on PBE0-D3(BJ) structures, with shared vibrational and spin–orbit terms. CCSD(T) is in a triple-zeta basis, with MP2's correction to quadruple zeta. A member may never have been made. The check that follows covers only the members that are marked as within it. A check on 9 measured activation energies (of β-hydride elimination from alkyls of B, Al and Ga, and of the decay of SiH4, Si2H6 and GeH4) missed its marks, as only 5 gave a saddle in PBE0. With ωB97M-V added for such saddles, 9 of the same cases give one, and ωB97M-V is off by a mean of 10 kJ/mol (6.3%), and most on Si2H6, whose saddle lies under its products. Its changes between like molecules are 83% off, and too few are clear for a verdict."], "members": [{"member": "BMe2(vinyl)", "ωB97M-V": 217.8, "PBE0-D3(BJ)": 221.7, "r²SCAN-D4": 217.6, "ωB97M(2)": 218.4, "CCSD(T)": 218.5}, {"member": "AlMe2(vinyl)", "ωB97M-V": 191.9, "PBE0-D3(BJ)": 191.9, "r²SCAN-D4": 179.9, "ωB97M(2)": 195.0, "CCSD(T)": 194.5}, {"member": "GaMe2(vinyl)", "ωB97M-V": 214.4, "PBE0-D3(BJ)": 215.1, "r²SCAN-D4": 200.8, "ωB97M(2)": 214.9, "CCSD(T)": 214.1}, {"member": "InMe2(vinyl)", "ωB97M-V": 213.9, "PBE0-D3(BJ)": 215.6, "r²SCAN-D4": 200.1, "ωB97M(2)": 214.0, "CCSD(T)": 214.3}], "agreement": {"margin": 4.0, "all methods": {"on_each_member's_sign": {"agree": 4, "disagree": 0}, "on_each_pair's_order": {"agree": 3, "disagree": 0, "too_close_to_tell": 3}}, "PBE0-D3(BJ) against ωB97M-V": {"on_each_member's_sign": {"agree": 4, "disagree": 0}, "on_each_pair's_order": {"agree": 3, "disagree": 0, "too_close_to_tell": 3}, "mean_difference": 1.57, "mean_absolute_difference_as_percent_of_the_mean_size": 0.8, "mean_absolute_difference_in_changes_between_members_as_percent_of_their_mean_size": 16.2}, "r²SCAN-D4 against ωB97M-V": {"on_each_member's_sign": {"agree": 4, "disagree": 0}, "on_each_pair's_order": {"agree": 3, "disagree": 0, "too_close_to_tell": 3}, "mean_difference": -9.9, "mean_absolute_difference_as_percent_of_the_mean_size": 4.7, "mean_absolute_difference_in_changes_between_members_as_percent_of_their_mean_size": 54.2}, "ωB97M(2) against ωB97M-V": {"on_each_member's_sign": {"agree": 4, "disagree": 0}, "on_each_pair's_order": {"agree": 3, "disagree": 0, "too_close_to_tell": 3}, "mean_difference": 1.07, "mean_absolute_difference_as_percent_of_the_mean_size": 0.5, "mean_absolute_difference_in_changes_between_members_as_percent_of_their_mean_size": 11.6}, "CCSD(T) against ωB97M-V": {"on_each_member's_sign": {"agree": 4, "disagree": 0}, "on_each_pair's_order": {"agree": 3, "disagree": 0, "too_close_to_tell": 3}, "mean_difference": 0.85, "mean_absolute_difference_as_percent_of_the_mean_size": 0.5, "mean_absolute_difference_in_changes_between_members_as_percent_of_their_mean_size": 11.5}}}]}